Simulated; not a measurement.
{"formula": "Mn2(CO3)3", "space_group": "P-1", "property": "Bader charges", "method": {"name": "r²SCAN+U (U = 1.7 eV on Mn), with Bader's analysis of the density", "program": "our DFT code", "known_error": "In our tests on over 100 crystals, our DFT code's and VASP's mean charges of an element differed by 0.01 e in the median, and by about 0.3 e at most, in perchlorates, where our DFT code's match a calculation with all the electrons."}, "notes": ["Sites are numbered by element in the order of the structure's list, and are given only where an element's atoms differ by 0.05 e or more.", "A Bader charge is not an oxidation state: in a salt it's usually smaller, and in an alloy it also counts how the atoms share the space.", "Our own script averages the atoms' charges, and gives any maximum of the density on a bond between two like atoms of a non-metal or metalloid to those atoms.", "The remaining notes are on the crystal's structure and ground state.", "In our tests on oxides, the gap in r²SCAN with a U missed measured ones by 0.5 eV on average, and was about as often too wide as too narrow.", "r²SCAN+U can choose the wrong magnetic order, or give one to a crystal that really has none."], "values": {"mean_charges_e": {"Mn": 1.94, "C": 2.41, "O": -1.23}, "charges_of_unlike_sites_e": {"O1": -1.2, "O2": -1.24, "O3": -1.28, "O4": -1.21, "O5": -1.21, "O6": -1.21, "O7": -1.29, "O8": -1.24, "O9": -1.22}, "mean_basin_volumes_Å3": {"Mn": 8.1, "C": 3.3, "O": 14.8}}, "structure": {"cell": {"a": 7.262, "b": 7.89, "c": 7.868, "alpha": 60.18, "beta": 84.7, "gamma": 89.64}, "sites": [["Mn", "2i", 0.0392, 0.174, 0.1612], ["Mn", "2i", 0.4603, 0.1697, 0.1677], ["C", "2i", 0.2403, 0.0774, 0.8731], ["C", "2i", 0.2539, 0.5388, 0.0861], ["C", "2i", 0.2559, 0.868, 0.5437], ["O", "2i", 0.0891, 0.8132, 0.6279], ["O", "2i", 0.0932, 0.0511, 0.812], ["O", "2i", 0.1048, 0.6225, 0.0562], ["O", "2i", 0.2333, 0.1621, 0.9791], ["O", "2i", 0.2515, 0.3482, 0.1579], ["O", "2i", 0.2648, 0.9859, 0.3538], ["O", "2i", 0.3979, 0.8079, 0.6302], ["O", "2i", 0.4009, 0.0396, 0.8267], ["O", "2i", 0.4129, 0.6215, 0.0623]], "relaxed_in": "r²SCAN+U (U = 1.7 eV on Mn)", "starting_structure": "a calculated one from the Alexandria database"}, "ground_state": {"method": "r²SCAN+U", "program": "our DFT code", "energy_above_hull_meV_per_atom": 62, "magnetic_order": "antiferromagnetic"}, "notes_on_the_results": {"notes": ["The basins leave out 18% of the cell, where the density is under 0.001 electrons per bohr³."]}, "run_times": {"this_property": ["Our DFT code, r²SCAN+U single point with Bader charges (56 atoms, 75 k-points, spin-polarised): 6.6 min on 16 vCPUs (AMD EPYC)."]}}